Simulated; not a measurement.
{"formula": "CsAs2Se3", "space_group": "Pnma", "property": "refractive index and optical absorption", "method": {"name": "r²SCAN+rVV10 by independent particles, moved to HSE06's gap, without excitons, local fields, phonons or spin–orbit coupling", "program": "dft", "known_error": "In our tests on 54 crystals with direct gaps over 1.2 eV, it missed the refractive index measured below the gap by 3% on average, while Abbe numbers were about a quarter too high, and absorption near the edge was often only half the measured."}, "notes": ["The onsets share the error of HSE06's gap. In our tests on 150 semiconductors to which it gave 1 to 4 eV, HSE06 missed the measured gap by 0.3 eV on average, and was up to about 1 eV too narrow in ionic ones.", "The remaining notes are on the crystal's structure and ground state.", "The gap in r²SCAN+rVV10 is typically 20 to 30% too narrow, by our tests."], "values": {"refractive_index_at_long_wavelengths": 2.81, "electronic_permittivity": 7.88, "refractive_index_at_589_nm": 3.33, "refractive_index_at_589_nm_by_polarisation": {"along a": 3.49, "along b": 3.15, "along c": 3.35}, "birefringence_at_long_wavelengths": 0.244, "birefringence_at_589_nm": 0.346, "abbe_number": null, "onset_of_direct_absorption_at_1_per_μm_eV": 2.26, "onset_above_band_gap_eV": 0.18, "onset_of_direct_absorption_at_10_per_μm_eV": 2.47, "direct_absorption_at_589_nm_per_μm": 0, "efficiency_of_an_ideal_solar_cell_0.5_μm_thick_by_direct_absorption_percent": 15.8}, "structure": {"cell": {"a": 14.734, "b": 7.474, "c": 13.357}, "sites": [["Cs", "4c", 0.0808, 0.25, 0.0964], ["Cs", "4c", 0.4061, 0.25, 0.0886], ["As", "4c", 0.2896, 0.25, 0.434], ["As", "4c", 0.4852, 0.25, 0.7785], ["As", "8d", 0.2439, 0.5812, 0.2275], ["Se", "4c", 0.0945, 0.25, 0.5936], ["Se", "4c", 0.3918, 0.25, 0.57], ["Se", "8d", 0.1151, 0.5117, 0.3372], ["Se", "8d", 0.1396, 0.0085, 0.8545]], "relaxed_in": "r²SCAN+rVV10", "starting_structure": "a calculated one from the Materials Project"}, "ground_state": {"method": "r²SCAN+rVV10", "program": "dft", "energy_above_hull_meV_per_atom": 0, "magnetic_order": "none"}, "notes_on_the_results": {"notes": ["Every transition is moved up by 0.42 eV, which makes the least direct gap 2.22 eV, as in HSE06. The band gap in HSE06 is 2.08 eV, and without phonons nothing is absorbed between the two.", "The transition across r²SCAN+rVV10's least direct gap, at Γ, is weak: its Kane energy 2|p|²/m is 0.01 eV, as a mean over polarisations (0.00 along a, 0.04 along b and 0.00 along c). That is summed over the 3 transitions within about 0.03 eV of the lowest. The first transition at that point whose mean Kane energy is 1 eV or more lies 0.12 eV higher.", "The polarisations' onsets lie close together: their spread, from where one reaches 1 per μm to where all do, is 0.04 eV.", "Up to 9 eV, the mean ε₂, smoothed by 0.1 eV, has a peak of 12 at 3.6 eV.", "The mean index rises by 0.7408 from 656 to 486 nm, for an Abbe number of 3.2, which doesn't count, since the crystal absorbs at or near those wavelengths.", "Sunlight (AM1.5G) offers 12.9 mA/cm² above the band gap of 2.08 eV, of which a film 500 nm thick on a mirror, with no reflection at its front, absorbs 9.7 by direct transitions. With only the radiative loss of a perfect absorber with that gap, a film's efficiency would be 15.8%."]}, "run_times": {"this_property": ["HSE06 single point with band energies (48 atoms, 4 k-points, bands at 3 k-points): 1.9 min on 32 vCPUs (Intel Xeon).", "r²SCAN+rVV10 single point with independent-particle optics (48 atoms, 16 k-points, 8-point k-mesh for the optics, 603 bands, k·p interpolation between the k-points): 5.7 min on 16 vCPUs (Intel Xeon).", "r²SCAN+rVV10 single point with independent-particle optics (48 atoms, 16 k-points, 1 k-point for the optics, 90 empty bands): 57 s on 16 vCPUs (AMD EPYC).", "Together these used 2.8 vCPU-hours."]}}